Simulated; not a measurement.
{"formula": "KCr(CO3)2", "space_group": "R-3", "property": "relaxed structure and formation energy", "method": {"name": "r²SCAN+U (U = 1 eV on Cr)", "program": "dft", "known_error": "On oxides and halides with a U in our tests, it missed measured formation enthalpies by 0.03 eV per atom and volumes by 1% on average. Its competing phases and elements may have used any of our builds. Put on one zero, their energies agreed within 0.13 meV per atom in nine of ten, but about one magnetic run in fifty ended in another state."}, "notes": ["A learned potential took the relaxation's first steps, and DFT finished it. No distortion of lower symmetry was looked for, except any that an order of spins or orbitals brings, so the crystal may be unstable against one.", "The hull is built from a list of measured and predicted phases of these elements, in the same method. Most of those were relaxed by a learned potential and then loosely by DFT, which in a few left the potential's cell as it was.", "The energies of the metals with a U, and of O₂, F₂ and Cl₂, each have a shift that is fitted to measured formation enthalpies.", "The formation energy is relative to bcc K, Cr's fitted energy, graphite and O₂'s fitted energy.", "Our list of phases has no other structure of this formula, so none was compared.", "In our tests on oxides, the gap in r²SCAN with a U missed measured ones by 0.5 eV on average, and was about as often too wide as too narrow.", "r²SCAN+U can choose the wrong magnetic order, or give one to a crystal that really has none."], "caution": "Some of these results are doubtful; see the notes after them.", "structure": {"cell": {"a": 4.78, "c": 18.161}, "sites": [["K", "3a", 0, 0, 0], ["Cr", "3b", 0, 0, 0.5], ["C", "6c", 0, 0, 0.2272], ["O", "18f", 0.0442, 0.4252, 0.896]], "relaxed_in": "r²SCAN+U (U = 1 eV on Cr)", "before_relaxation": {"source": "a calculated one, made by putting other elements into a structure from the Materials Project or the Crystallography Open Database and relaxing it with the learned potential PET-OMat", "space_group": "R-3", "cell": {"a": 4.859, "c": 18.498}, "sites": [["K", "3a", 0, 0, 0], ["Cr", "3b", 0, 0, 0.5], ["C", "6c", 0, 0, 0.227], ["O", "18f", 0.0454, 0.4277, 0.896]]}}, "values": {"formation_energy_eV_per_atom": -1.924, "energy_above_hull_meV_per_atom": 0, "band_gap_eV": 3.26, "gap_is_direct": false, "least_direct_gap_eV": 3.32, "density_g_per_cm3": 2.93, "volume_Å3_per_atom": 11.98, "magnetic_order": "ferromagnetic", "kind_of_order_is_decided_in_this_method": false, "net_moment_μB_per_formula_unit": 3.0, "dimensions_of_bonding": 3, "is_polar": false, "nearest_neighbours_Å": {"C–O": 1.28, "Cr–O": 1.99, "K–O": 2.7}, "neighbours": {"K": "6 O at 2.70 Å [KO₆ octahedron, angles 77 to 103°; 6 more O at 3.43 Å]", "Cr": "6 O at 1.99 Å [CrO₆ octahedron]", "C": "3 O at 1.28 Å", "O": "1 C at 1.28 Å, 1 Cr at 1.99 Å (C–O–Cr 129°) and 1 K at 2.70 Å"}, "lowest_mixture_of_other_formulas": [{"formula": "K2C2O5", "space_group": "P2_1", "share_of_atoms": 0.45, "formation_energy_eV_per_atom": -1.85, "structure_is_from": "our own calculations"}, {"formula": "CO2", "space_group": "Pa-3", "share_of_atoms": 0.3, "formation_energy_eV_per_atom": -1.463, "structure_is_from": "the Materials Project"}, {"formula": "Cr2O3", "space_group": "R-3c", "share_of_atoms": 0.25, "formation_energy_eV_per_atom": -2.375, "structure_is_from": "the Materials Project"}], "energy_above_that_mixture_meV_per_atom": -59}, "notes_on_the_results": {"notes": ["Through its 6 O, Cr shares corners with 6 C. Through its 3 O, C shares corners with 3 Cr. That count leaves out K.", "The relaxed crystal is itself among the listed phases, one from Alexandria.", "The magnetic order is undecided, since the lowest states are too close to rank with confidence.", "Occupations of the d shells' natural orbitals, out of 1 for each spin, with U = 1 eV on Cr: Cr, majority 0.98 × 2, 0.97, 0.29 × 2 and minority 0.22 × 2, 0.08 × 3.", "The band gap is indirect, from a point near k = (0.5, −0.2, 1) to the zone-boundary point k = (0, 0.5, 1). Both edges of the gap belong to the majority spin. The least direct gap within one spin lies at the zone-boundary point k = (0.5, 0, 0.5). Here k is in the reciprocal axes of the conventional cell."]}, "run_times": {"relaxation_and_ground_state": ["r²SCAN+U single point, 5 runs (spin-polarised): from 9 s (20 atoms, 32 k-points, light settings) to 36 s (10 atoms, 320 k-points) on 4 vCPUs (Intel Xeon), summing to 93 s.", "r²SCAN+U single point, 5 runs (spin-polarised): from 7 s (40 atoms, 16 k-points, light settings) to 15 s (40 atoms, 100 k-points) on 16 vCPUs, summing to 47 s.", "r²SCAN+U relaxation (10 atoms, 81 k-points, spin-polarised, 6 steps): 8 s on 16 vCPUs (Intel Xeon).", "r²SCAN+U single point (10 atoms, 4×4×4 k-mesh, light settings): 7 s on 4 vCPUs (Intel Xeon).", "r²SCAN+U single point with band energies, 2 runs (10 atoms, 400 k-points, spin-polarised): 6 s (bands at 44 k-points) and 13 s (bands at 98 k-points) on 16 vCPUs.", "Together these used 26 vCPU-minutes."]}}